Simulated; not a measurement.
{"formula": "Ga3AlAs4", "space_group": "P-43m", "property": "point defect", "of": {"defect": "C on As's site"}, "method": {"name": "r²SCAN supercell at one k-point, searched from several starting structures in PBEsol, corrected for its size, and set against HSE06's band edges, with the energies of the states that are stable or nearly so from a larger supercell of 96 atoms", "program": "VASP 6.6.1, with our DFT code for the band edges and the permittivity, and pydefect 0.10.1 for the correction", "known_error": "Twenty-four acceptors' levels were 0.26 eV from measured ones on average, and mostly too deep; formation energies were 0.5 eV off for Schottky and Frenkel pairs, nearly all in halides, and a like calculation of neutral oxygen vacancies was 0.8 eV off; those tests had no larger supercell, with which 21 acceptors' error fell from 0.22 to 0.16 eV."}, "notes": ["Charges from +1 to −1 were calculated, in a supercell of 48 atoms whose images lie 9.8 Å apart. There, at one mean-value k-point, away from Γ, VASP relaxed twelve defect structures with PBEsol, and then, with r²SCAN, the best at each charge that the defect held. A relaxation stops, often at its first step in the second functional, once it is predicted to gain under 4 meV more in the first or 8 meV in the second, and that gain is counted. One that runs out of steps may have up to 50 meV left. The size correction (after Kumagai and Oba) uses a static permittivity of 12.6.", "Only the nearest neighbours are listed, so longer bonds may be left out.", "The remaining notes are on the crystal's structure and ground state.", "The gap in r²SCAN is typically 20 to 30% too narrow, by our tests."], "caution": "Some of these results are doubtful; see the notes after them.", "values": {"host_band_gap_eV": 1.66, "stable_charges": [0, -1], "transition_levels": [{"charges": "0/-1", "above_valence_band_eV": 0.04, "below_conduction_band_eV": 1.62, "kind": "shallow acceptor"}], "formation_energy_with_fermi_level_at_valence_band_top_eV": {"0": 2.13, "-1": 2.17}, "formation_energy_with_fermi_level_in_mid_gap_eV": 1.34, "growth_for_these_energies": {"favours_the_defect": "most", "chemical_potentials_from_elements_at_0_K_eV": {"C": 0.0, "As": -0.87}, "in_equilibrium_with": ["elemental C", "solid GaAs from the Materials Project", "solid Al₄C₃ from the Materials Project"]}}, "structure": {"cell": {"a": 5.671}, "sites": [["Ga", "3c", 0, 0.5, 0.5], ["Al", "1a", 0, 0, 0], ["As", "4e", 0.2498, 0.2498, 0.2498]], "relaxed_in": "r²SCAN", "starting_structure": "an ordered model of a disordered alloy, made by putting other elements into a structure from the Materials Project or the Crystallography Open Database and relaxing it with the learned potential PET-OMat"}, "ground_state": {"method": "r²SCAN", "program": "our DFT code", "energy_above_hull_meV_per_atom": 3, "magnetic_order": "none"}, "notes_on_the_results": {"notes": ["Aligned by the mean electrostatic potential, HSE06's valence-band top lies 0.18 eV below r²SCAN's, and its conduction-band bottom 0.20 eV above r²SCAN's, whose gap is 1.28 eV with the supercell's settings. Unless it is said below, a deep level stays put while those edges move, so its depth changes by that edge's shift.", "With r²SCAN, VASP also relaxed the states that are stable or nearly so in a larger supercell, of 96 atoms whose images lie 13.9 Å apart, and corrected them likewise. That changed their energies by −0.01 eV at −1. The results include those changes, while the structures and any other state's energy are the first cell's. Counting from the valence-band top, the first cell alone gave (0/−1) shallow, about 0.043 eV from the valence-band top by a hydrogen-like model.", "The level (0/−1) is shallow: no deeper state of its hole was found by a search that began in PBEsol, and a hydrogen-like model with a calculated band mass of 0.5 free-electron masses binds it by roughly 0.043 eV.", "At a charge of −1, it has 1 Al at 2.01 Å and 3 Ga at 2.05 Å, where As had 1 Al at 2.45 Å and 3 Ga at 2.46 Å.", "These energies put the crystal 3 meV per atom above its competing phases of other formulas, which is within the functional's error, so it is taken as level with them, which narrows the chemical potentials' range or fixes them.", "With the Fermi level at the valence-band top, the formation energy is 4.12 eV at a charge of +1. By these runs that charge is never stable, and in a larger cell the defect may not keep it."]}, "run_times": {"this_property": ["Our DFT code, r²SCAN single point (8 atoms, 54 k-points): 5 s on 4 vCPUs (AMD EPYC).", "Our DFT code, HSE06 single point with band energies (8 atoms, 5×5×5 k-mesh, bands at 1 k-point): 34 s on 16 vCPUs (AMD EPYC).", "Our DFT code, r²SCAN single point with band energies (8 atoms, 5×5×5 k-mesh, bands at 4 k-points): 5 s on 4 vCPUs (AMD EPYC).", "Our DFT code, r²SCAN DFPT Γ-point phonons, permittivity and Born charges with their ground state (8 atoms, 128 k-points, 432-point k-mesh for the density and further k-points of its own for the field's response): 35 s on 16 vCPUs (AMD EPYC).", "pydefect, finite-size charge corrections, 11 runs: 2 to 3 s each on 4 vCPUs (AMD EPYC), summing to 23 s.", "Its runs, timed or not, include those on the perfect crystal, and any on an element, but not those behind its hull of competing phases."]}}